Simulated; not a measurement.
{"formula": "Na5NpO6", "space_group": "C2/m", "property": "orbital make-up of the electronic states", "method": {"name": "r²SCAN, with Löwdin's projections of the states", "program": "our DFT code", "known_error": "In our tests on 61 crystals, our DFT code and VASP agreed within 0.05 eV on a centre and 1 point on a share nine times in ten, but another choice of orbitals often changes a share by 10 to 60% of itself, and typically moves a centre by 0.1 eV, or by 0.3 for an early metal's d and 0.7 for a metal's p."}, "notes": ["Our DFT code projects the states on free atoms' orbitals, made orthogonal by Löwdin's method, and our own script averages over energy, so counts and shares are approximate.", "A shell's centre is the mean energy of the middle 80% of its filled states, over all its element's atoms, and its marks are the means around their 10% and 90% points. Its count includes its share of the bonds, so a formally empty shell has one too.", "What a shell has below the lowest energy that is counted, as in the 2s bands of N, O and F, is left out, so its count can be short.", "Energies are from the valence-band top, and states are counted down to −12 eV. A shell may have gaps between its marks, so its centre is a mean and needn't be a level. Weight in a distant band can pull a mark far out, and the centre too.", "In reality the 5f states of Np are much changed by spin–orbit coupling and by correlation, which are left out, so their figures are only a rough guide.", "The shares of the highest filled and the lowest empty state are means over any states that are degenerate with them. Those within 0.3 eV can differ, since a flatter band nearby can outweigh that state.", "The rest of the states lies in shells that aren't named, such as most elements' outer s, or in no orbital, as between the atoms. Most metals' empty p shells aren't projected on, so their neighbours' counts and shares take in part of that weight.", "The d shell of Np is wide enough to take in part of the neighbours' states, so its weight in the filled states can be too high.", "The remaining notes are on the crystal's structure and ground state.", "Where empty 5f levels set the gap, that in r²SCAN can be far narrower than a hybrid functional's, and we haven't tested it against measurement.", "With spin–orbit coupling a gap in r²SCAN is usually too narrow, so it needn't be nearer the real one than the gap without."], "structure": {"cell": {"a": 5.783, "b": 9.939, "c": 5.712, "beta": 110.32}, "sites": [["Na", "2a", 0, 0, 0], ["Na", "4g", 0, 0.3238, 0], ["Na", "4h", 0, 0.1667, 0.5], ["Np", "2d", 0, 0.5, 0.5], ["O", "4i", 0.2887, 0, 0.712], ["O", "8j", 0.2187, 0.3552, 0.7238]], "relaxed_in": "r²SCAN", "starting_structure": "a measured one from the Crystallography Open Database"}, "values": {"filled_shells": {"Np 6d": {"electrons_per_atom": 1.8, "centre_eV": -2.95, "lower_mark_eV": -3.3, "upper_mark_eV": -2.4}, "Np 5f": {"electrons_per_atom": 3.5, "centre_eV": -1.74, "lower_mark_eV": -2.5, "upper_mark_eV": -0.3}, "O 2p": {"electrons_per_atom": 4.8, "centre_eV": -1.6, "lower_mark_eV": -3.0, "upper_mark_eV": -0.3}}, "shares_within_0.3_eV_of_the_valence_band_top_percent": {"O 2p": 83, "Np 5f": 9, "the rest": 8}, "shares_within_0.3_eV_of_the_conduction_band_bottom_percent": {"Np 5f": 100}, "shares_of_the_highest_filled_state_percent": {"O 2p": 80, "Np 5f": 12, "the rest": 8}, "shares_of_the_lowest_empty_state_percent": {"Np 5f": 100}}, "ground_state": {"method": "r²SCAN", "program": "our DFT code", "energy_above_hull_meV_per_atom": 0, "magnetic_order": "none"}, "run_times": {"this_property": ["Our DFT code, r²SCAN single point with density of states (12 atoms, 180 k-points, 1,584-point k-mesh for the density of states): 22 s on 16 vCPUs (AMD EPYC)."]}}